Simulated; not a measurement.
{"formula": "Ra2CrNpO6", "space_group": "Fm-3m", "property": "magnetic ground state among collinear orders", "method": {"name": "r²SCAN+U (U = 1 eV on Cr)", "program": "dft", "known_error": "On oxides and halides with a U in our tests, it told rightly whether a magnet has a net moment or is an antiferromagnet in 158 of 184, missed measured ordered moments by 0.3 μB on average, and gave an order to 10 of 11 that really have none."}, "notes": ["The moments are spins alone, and a site's is that within a sphere whose radius is about 0.4 of its atom's shortest bond.", "The values with spin–orbit coupling rest on a further run, with no atom moved and the spins started along c. All the others leave it out. A small change in an actinide's spin doesn't show that the coupling matters little.", "Nearly all the compounds of Ra from which the hull is built are copies of like elements' compounds, so a missing competing phase is likelier than usual.", "A partly filled 5f shell has several states in r²SCAN, and a calculation can end in one that is up to 0.1 eV per atom above the lowest, with another gap and another ranking of the magnetic orders.", "The moments on neptunium are the spins alone, without the orbital moment, which opposes the spin and is usually as large or larger. The real moments on neptunium, and their order, may be quite different, or they may vanish.", "r²SCAN puts the filled 5f levels of neptunium too high and the empty ones too low, so the real gap may be much wider than r²SCAN's, as it was by 1.5 to 2 eV in our tests of three dioxides.", "With spin–orbit coupling a gap in r²SCAN+U is usually too narrow, so it needn't be nearer the real one than the gap without."], "caution": "Some of these results are doubtful; see the notes after them.", "structure": {"cell": {"a": 8.399}, "sites": [["Ra", "8c", 0.25, 0.25, 0.25], ["Cr", "4a", 0, 0, 0], ["Np", "4b", 0.5, 0.5, 0.5], ["O", "24e", 0.2434, 0, 0]], "relaxed_in": "r²SCAN+U (U = 1 eV on Cr)", "starting_structure": "a guess, made by putting other elements into another crystal's structure, with its cell estimated from like compounds, by learned potentials and a fit to DFT's volumes"}, "values": {"magnetic_order": "antiferromagnetic", "kind_of_order_is_decided_in_this_method": true, "net_moment_μB_per_formula_unit": 0.0, "site_moments_μB": {"Cr": [2.46, -2.46], "Np": [1.8, -1.8], "O": 0.0}, "with_spin_orbit": {"sizes_of_spin_moments_μB": {"Cr": 2.46, "Np": 1.68}}, "without_it_on_the_same_k_points": {"sizes_of_spin_moments_μB": {"Cr": 2.46, "Np": 1.81}}}, "ground_state": {"method": "r²SCAN+U", "program": "dft", "energy_above_hull_meV_per_atom": 0}, "notes_on_the_results": {"notes": ["By their coarse meshes of k-points, the list's energies can be several meV off.", "Spins are opposed in half of the Cr–Np pairs at 4.20 Å and in half of the Cr–Cr pairs at 5.94 Å. The spins form (111) layers 2.4 Å apart, two up and two down. The pairs that O bridges at over 140° are Cr–O–Np at 4.20 Å (180°), half opposed.", "This is the lowest state found from 20 collinear starts. The list's distances and energies, per Cr or Np atom, are from rougher runs with fewer k-points, on one structure close to the final one. With the full k-points, this state lies 13.5 meV per Cr or Np atom below parallel spins. The list leaves out further states, from −14.5 up.", "The starting structure's symmetry leaves electrons in a partly filled degenerate level, so strains that split it were tried too, and led to this state. Parallel spins weren't found with the same distortion, so the small difference between the two may hold more than a coupling of the spins.", "A distortion to a lower symmetry strains the crystal by up to 0.9% and shifts atoms by up to 0.03 Å, which is averaged out in the structure that is given. Before that averaging, Np has 6 O (4 at 2.13 and 2 at 2.21 Å); Cr has 6 O (2 at 2.03 and 4 at 2.05 Å)."]}}